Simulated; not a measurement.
{"formula": "RhPd2Pt8", "space_group": "C2/m", "property": "plasma frequency and Fermi velocity", "method": {"name": "r²SCAN", "program": "The DFT code and BoltzTraP2 26.3.1", "known_error": "In our tests on 28 metals, its plasma frequencies missed the measured ones by 13% in the median and were mostly too high, most of all in the magnets Fe and FeSn, at 1.7 and 2.6 times the measured."}, "notes": ["The sums over the Fermi surface are at 300 K, without spin–orbit coupling. The plasma frequency is Drude's, unscreened. All electrons are taken to have one mean free path λ, which isn't calculated. Correlations that make electrons heavier are left out.", "These are the figures of the magnetic order that is given, and can change much with that order.", "The remaining notes are on the crystal's structure and ground state.", "The magnetic orders were compared without spin–orbit coupling, which is strong on Rh, and can change which is lowest.", "r²SCAN can give a metal moments that are too large, or that the real one lacks, and can choose the wrong order."], "caution": "Some of these results are doubtful; see the notes after them.", "values": {"plasma_frequency_eV": 5.69, "rms_fermi_velocity_1e5_m_per_s": 3.7, "resistivity_times_mean_free_path_1e-16_ohm_m2": 6.72, "lowest_plasma_frequency_eV": 5.42, "highest_plasma_frequency_eV": 5.88, "resistivity_times_mean_free_path_along_best_axis_1e-16_ohm_m2": 6.22, "resistivity_times_mean_free_path_along_worst_axis_1e-16_ohm_m2": 7.48, "spin_polarisation_of_current_percent": 6}, "structure": {"cell": {"a": 14.179, "b": 3.914, "c": 6.209, "beta": 105.14}, "sites": [["Rh", "2a", 0, 0, 0], ["Pd", "4i", 0.2738, 0, 0.3657], ["Pt", "4i", 0.0901, 0, 0.448], ["Pt", "4i", 0.1812, 0, 0.9101], ["Pt", "4i", 0.365, 0, 0.8218], ["Pt", "4i", 0.4544, 0, 0.2723]], "relaxed_in": "r²SCAN", "starting_structure": "a calculated one from the Alexandria database"}, "ground_state": {"method": "r²SCAN", "program": "dft", "energy_above_hull_meV_per_atom": 7, "magnetic_order": "ferromagnetic"}, "notes_on_the_results": {"notes": ["The plasma frequency is 5.88 eV along b, 5.75 at 13° from [10−1] and 5.42 at 30° from [101], with a root mean square of 5.69.", "The resistivity times λ is 6.22 × 10⁻¹⁶ Ω m² along b, 6.58 at 21° from [10−1] and 7.48 at 22° from [101], with a harmonic mean of 6.72.", "The mean plasma frequency is 4.13 eV for the majority spin and 3.91 eV for the minority spin, which add in squares. In these sums the two spins have 0.58 and 0.79 states per eV and atom, with root-mean-square velocities of 4.13 and 3.34 × 10⁵ m/s. With one relaxation time, the current's spin polarisation is 6%, in favour of the majority spin.", "A check of the slopes at some points suggests that the interpolation makes the plasma frequency about 4% too low."]}, "run_times": {"this_property": ["r²SCAN single point with band energies, 75 runs (11 atoms, 600 k-points, spin-polarised): from 27 s (bands at 128 k-points) to 76 s (bands at 396 k-points) on 16 vCPUs (AMD EPYC), summing to 65 min.", "BoltzTraP2, band interpolation and Boltzmann transport, 4 runs (11 atoms, 24 bands): from 8 s (128 irreducible k-points) to 62 s (2,740 irreducible k-points) on 4 vCPUs (AMD EPYC), summing to 1.8 min.", "BoltzTraP2, band interpolation and Boltzmann transport, 2 runs (11 atoms): 4.0 min (25 bands, 7,352 irreducible k-points) and 15 min (24 bands, 15,425 irreducible k-points) on 32 vCPUs.", "Together these used 28 vCPU-hours."]}}